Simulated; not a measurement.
{"formula": "WC", "space_group": "P-6m2", "property": "the elastic constants, and the bulk, shear and Young's moduli, in a hybrid", "method": {"name": "small strains in a hybrid, starting from the crystal as relaxed in PBE0", "program": "dft", "run_in": "PBE0", "as_run": ["The DFT code strained the relaxed crystal in PBE0. Its stresses are corrected for a coarse k-mesh by runs of r²SCAN. r²SCAN has next to no gap there, so that correction is rough. With unscreened exchange a metal's shear constants may be further off."], "in_general": "The crystal is strained slightly along each independent direction, in the hybrid that relaxed it and its own magnetic order. Each cell's atoms are relaxed on a coarse k-mesh, and r²SCAN's change of stress on a fine one corrects for that, except in a magnetic or correlated insulator, or where a strain nearly closes r²SCAN's gap. The moduli are Hill's means at 0 K. The DFT code relaxes the crystal and each strained cell's atoms, and gives the stresses. Our own scripts combine them and fit the constants."}, "caution": "Some of these results are doubtful; see the notes after them.", "structure": {"cell": {"a": 2.899, "c": 2.828}, "sites": [["W", "1a", 0, 0, 0], ["C", "1d", "1/3", "2/3", 0.5]], "relaxed_in": "PBE0", "starting_structure": "a measured one from the Crystallography Open Database"}, "values": {"bulk_modulus_in_GPa": 429, "shear_modulus_in_GPa": 326, "Young's_modulus_in_GPa": 780}, "notes_on_the_results": {"notes": ["The DFT code strained the relaxed crystal in PBE0. Its stresses are corrected for a coarse k-mesh by runs of r²SCAN. r²SCAN has next to no gap there, so that correction is rough. With unscreened exchange a metal's shear constants may be further off.", "Elastic constants in GPa (atoms relaxed under strains of about 2%, x along a and y in the plane of a and b): C₁₁ = 794, C₁₂ = 254, C₁₃ = 177, C₃₃ = 1078, C₄₄ = 348.", "A polycrystal, by Hill's mean: bulk modulus 429 GPa, shear modulus 326 GPa, Young's modulus 780 GPa, Poisson's ratio 0.20.", "With 4,096 k-points on the coarse mesh in place of 2,744, the bulk and shear moduli are 429 and 324 GPa, and single strains' stiffnesses move by up to 2%.", "Held at the hybrid's lattice and not its own, and with its atoms relaxed, r²SCAN gives a bulk modulus of 426 GPa and a shear modulus of 306 GPa."], "on_the_method": {"caveats": ["With 4,096 k-points on the coarse mesh in place of 2,744, the bulk and shear moduli are 429 and 324 GPa, and single strains' stiffnesses move by up to 2%."]}}, "run_times": {"this_calculation": ["r²SCAN relaxation in a fixed cell for the elastic constants, 5 runs (2 atoms, 22,736 k-points): from 4 s (1 step) to 71 s (3 steps) on 16 vCPUs, summing to 2.1 min.", "PBE0 relaxation in a fixed cell for the elastic constants, 4 runs (2 atoms, 14×14×14 k-mesh): from 27 s (1 step) to 4.5 min (4 steps) on 16 vCPUs, summing to 9.5 min.", "r²SCAN single point for the elastic constants, 10 runs (2 atoms): from 2 s (14×14×14 k-mesh) to 8 s (16×16×16 k-mesh) on 4 vCPUs (AMD EPYC), summing to 51 s.", "r²SCAN single point for the elastic constants, 2 runs (2 atoms, 22,736 k-points): 10 to 13 s each on 16 vCPUs (AMD EPYC).", "PBE0 single point for the elastic constants, 4 runs (2 atoms, 16×16×16 k-mesh): 71 s to 3.9 min each on 16 vCPUs (AMD EPYC), summing to 9.3 min.", "Together these used 5.8 vCPU-hours."]}}